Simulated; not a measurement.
{"formula": "LiF", "space_group": "Fm-3m", "property": "the elastic constants, and the bulk, shear and Young's moduli, in a hybrid", "method": {"name": "small strains in a hybrid, starting from the crystal as relaxed in r²SCANh", "program": "dft", "run_in": "r²SCANh", "as_run": ["The DFT code strained the relaxed crystal in r²SCANh. Its stresses are corrected for a coarse k-mesh by runs of r²SCAN."], "in_general": "The crystal is strained slightly along each independent direction, in the hybrid that relaxed it and its own magnetic order. Each cell's atoms are relaxed on a coarse k-mesh, and r²SCAN's change of stress on a fine one corrects for that, except in a magnetic or correlated insulator, or where a strain nearly closes r²SCAN's gap. The moduli are Hill's means at 0 K. The DFT code relaxes the crystal and each strained cell's atoms, and gives the stresses. Our own scripts combine them and fit the constants."}, "notes": ["The DFT code strained the relaxed crystal in r²SCANh. Its stresses are corrected for a coarse k-mesh by runs of r²SCAN."], "values": {"bulk_modulus_in_GPa": 79, "shear_modulus_in_GPa": 59, "Young's_modulus_in_GPa": 142}, "structure": {"cell": {"a": 3.977}, "sites": [["Li", "4a", 0, 0, 0], ["F", "4b", 0.5, 0.5, 0.5]], "relaxed_in": "r²SCANh", "starting_structure": "a measured one from the Crystallography Open Database"}, "notes_on_the_results": {"notes": ["Elastic constants in GPa (atoms relaxed under strains of about 1%): C₁₁ = 142, C₁₂ = 47.7, C₄₄ = 68.7.", "A polycrystal, by Hill's mean: bulk modulus 79.2 GPa, shear modulus 59.1 GPa, Young's modulus 142 GPa, Poisson's ratio 0.20.", "Held at the hybrid's lattice and not its own, and with its atoms relaxed, r²SCAN gives a bulk modulus of 80.8 GPa and a shear modulus of 59.6 GPa."]}, "run_times": {"this_calculation": ["r²SCAN relaxation in a fixed cell for the elastic constants, 3 runs (2 atoms, 10×10×10 k-mesh, 1 step): 1 to 2 s each on 4 vCPUs (AMD EPYC), summing to 5 s.", "r²SCANh relaxation in a fixed cell for the elastic constants, 2 runs (2 atoms, 6×6×6 k-mesh, 1 step): 3 s each on 16 vCPUs (AMD EPYC).", "r²SCAN single point for the elastic constants, 4 runs (2 atoms): from 1 s (6×6×6 k-mesh) to 2 s (10×10×10 k-mesh) on 4 vCPUs (AMD EPYC), summing to 6 s.", "Together these used 2.3 vCPU-minutes."]}}